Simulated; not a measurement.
{"subject": "A step of wet etching: the Si–Ge bond of Si(OH)–Ge at a corner of a ten-atom cage cut from silicon and capped with H, as on a (111) face, with Si elsewhere, attacked in water by HO₂⁻, as an oxidant, with 3 further water molecules", "context": "The cluster is a free molecule that stands for one site of SiGe, with no lattice to hold it. The etchant is met in the SC-1 clean. Clusters and etchants are crossed systematically, so this needn't be a workable etch, and one step's rate isn't a film's etch rate.", "cluster_smiles": "O[Si:1]12[SiH2][SiH]3[SiH2][SiH]([SiH2][SiH]([SiH2]3)[GeH2:2]1)[SiH2]2", "etchant_smiles": "[O-:3][OH:4]", "numbered_atoms": "1 is the centre, 2 leaves it, and 3 or an atom like it attacks, and parts from 4. Protons on N, O, S and halogens are free to move, so the names are of the starting forms.", "total_charge": -1, "method": {"search": "A learned potential (OrbMol-v2), with a correction for the solvent that we fitted to DFT, searched at random for the complexes, intermediates and saddles, with protons passing directly or by way of the other molecules. It kept only paths on which the named etchant breaks the named bond, though a water may bind the centre too, and which leave the cluster's other bonds whole. So an attack by another of the molecules, on another bond or on a capping group may be faster. Most of that search ran on a quicker network that we taught to copy the potential, which then refined the lowest. All structures are closed shells, so no path by way of radicals, or of the solid's own electrons and holes, was searched.", "structures_and_vibrations": "B3LYP-D4 in PySCF, in a C-PCM continuum of water with SMD's radii (but at least 2 Å for metals), then converged the lowest candidates, followed each saddle downhill to both its ends by relaxations in short steps, and gave the vibrations, by differences of its forces. Its basis is def2-SVP on H to F, and def2-TZVP on heavier atoms without the main groups' f functions, with diffuse functions on N, chalcogens and halogens. Every structure, vibration and energy here is from DFT or beyond. ", "energies": "Final energies are single points by PySCF, in the def2-TZVPD basis with density fitting, in SMD's continuum of water at 25 °C, with SMD18's radii for Br and I and at least 2 Å for each metal. Elements past Kr have def2's scalar-relativistic core potentials, and there is no other relativity, no spin–orbit coupling and no counterpoise correction. The second continuum is C-PCM, with 1.2 times the van der Waals radii (1.32 Å for H, and at least 2.4 Å for metals) and no surface tensions. The values in a vacuum are on the same structures. There most ions with two or more negative charges don't bind their last electrons, which only the basis holds in.", "charges_and_bond_orders": "Charges, Wiberg's bond orders (both in intrinsic atomic orbitals) and frontier levels are ωB97M-V's in SMD. Atoms are numbered by their lines in that point's own structure, and angles are in degrees.", "free_energies": "A free energy adds to each method's energy the zero-point and thermal terms of a rigid rotor and harmonic oscillator, with Grimme's free-rotor entropy for soft modes, at 1 mol/L. Each state is the lowest arrangement that was found for it, with no symmetry number or entropy of conformers, so values are for one bond. Changes of conformer and of hydrogen bonds, the moves of protons away from an intermediate's centre or within the reactants' and products' complexes, and a metal's uptake of water are all taken to be fast.", "barriers_and_rates": "The barrier is the largest rise in free energy along the path, from the separate reactants, their complex, or any intermediate that is reached before that rise's top. B3LYP-D4, with estimated thermal terms, judges which minima off the path are so reached. But where such a minimum seemed deep enough to raise the barrier, and its way in lay within about 30 kJ/mol of that top, ωB97M-V at 25 °C settles it for all methods. Every method's barrier is along the path that is lowest by ωB97M-V, which needn't be its own lowest. Rates are Eyring's, with no tunnelling or recrossing. The continuum is that of pure water at 25 °C at every temperature, which is a rough stand-in for a hot or concentrated bath, and its own entropy is counted in the energy. Bringing molecules together costs a gas's entropy here, so a barrier from the separate reactants probably grows too fast with temperature, by roughly 15 kJ/mol in 100 K, and these rates give no reliable activation energy."}, "known_errors": "These calculations missed their check against measurements, in every method. On 31 measured rates of molecules in water, ωB97M-V's barriers are 13 kJ/mol (17%) off on average, which is over a hundredfold in rate. It orders 49 of 53 clearly different pairs of molecules' rates rightly, but its differences are about as far off as the measured ones are large. Against 19 etch rates of Si, Ge and their compounds, each taken as one site's barrier, it's 27 kJ/mol (30%) off, and orders only 16 of 21 clear pairs rightly, so it doesn't predict selectivities. Its 22 activation energies are 30 kJ/mol (51%) too low on average. No molecule tested an oxidation, fluoride's attack on Si, or any bond of Si or Ge but Si–O, and nothing tested HfO₂, ZrO₂, a low-k film or any III–V compound but AlN. For bonds of Ge, ωB97M-V rightly makes SiGe slower than Si in TMAH, but with a barrier 40 kJ/mol (46%) too high. That of Ge in H₂O₂ is 57 (83%) too high, which wrongly makes it slower than Si there, though it really etches far faster. In our oxidations by peroxides, ωB97M-V is on average 14 kJ/mol (about 12% of the barrier) above CCSD(T) at 100 highest saddles whose O–O is over 1.7 Å, by up to 49, but on average level with it at 292 shorter ones. So a barrier with a long O–O is probably too high, and its choice between two mechanisms with unlike O–O lengths is unreliable. The products' complex is the lowest oxidised form that was found, which may lie further steps beyond the last saddle. In our own tests, three new searches in place of the one, with an earlier and less thorough way of following them up, moved 102 barriers by 4 kJ/mol (6%) on average, 13 of them by over 10, and by at most 26. Converging and vibrating the structures again in a triple-zeta basis on every atom moved 21 smaller cases' barriers by 1.2 kJ/mol (1.4%) on average, and by at most 4. The forces leave out the grid's response. Adding it, on a finer grid, moved 34 structures' free energies by 0.3 kJ/mol on average (0.4% of a typical barrier), and by at most 3.", "separate_reactants": {"about": "The zero of every level is the cluster alone at 1 mol/L, and the etchant together with its waters at 1 mol/L, each in the continuum. The etchant's waters are arranged as in a further search, for forms with fewer hydrogen bonds, whose softer vibrations lower the free energy. ", "cluster": {"centre": "Si2", "centre's_charge": 0.59, "centre's_neighbours": [{"atoms": "Si2–Ge10", "group": "GeH₂(Si), which leaves", "length_ang": 2.394, "bond_order": 0.96, "charge": 0.07}, {"atoms": "Si2–O1", "group": "OH", "length_ang": 1.681, "bond_order": 0.74, "charge": -0.89, "hydrogen_bonds_accepted": 0, "angle_from_the_leaving_atom": 107}, {"atoms": "Si2–Si3", "group": "SiH₂(Si)", "length_ang": 2.353, "bond_order": 0.95, "charge": 0.19, "angle_from_the_leaving_atom": 109}, {"atoms": "Si2–Si11", "group": "SiH₂(Si)", "length_ang": 2.353, "bond_order": 0.95, "charge": 0.19, "angle_from_the_leaving_atom": 109}], "highest_filled_eV": -9.025, "lowest_empty_eV": 0.227}, "etchant_with_its_waters": {"molecules": "HO₂⁻ + 3 H₂O", "highest_filled_eV": -8.871, "imaginary_modes_counted_as_real_per_cm": ["54i"]}}, "mechanism": "oxidation in several steps", "lowest_path_found": [{"point": "the reactants' complex", "molecules": "GeSi₉H₁₅O⁻ + H₂O₂ + 3 H₂O", "free_energy_at_25_C_kJ_per_mol": {"ωB97M-V": -5.1, "PBE0-D3(BJ)": -9.4, "r²SCAN-D4": -12.6, "LC-ωPBE-D3(BJ)": -2.1, "ωB97M-V in C-PCM": -10.1}, "energy_without_thermal_terms_by_ωB97M-V_kJ_per_mol": -76.3, "centre": "Si2", "centre's_charge": 0.64, "centre's_neighbours": [{"atoms": "Si2–Ge10", "group": "GeH₂(Si), which leaves", "length_ang": 2.411, "bond_order": 0.91, "charge": 0.01}, {"atoms": "Si2–O1", "group": "O", "length_ang": 1.624, "bond_order": 0.89, "charge": -1.0, "hydrogen_bonds_accepted": 3, "angle_from_the_leaving_atom": 112}, {"atoms": "Si2–Si3", "group": "SiH₂(Si)", "length_ang": 2.362, "bond_order": 0.93, "charge": 0.16, "angle_from_the_leaving_atom": 106}, {"atoms": "Si2–Si11", "group": "SiH₂(Si)", "length_ang": 2.36, "bond_order": 0.93, "charge": 0.17, "angle_from_the_leaving_atom": 107}]}, {"point": "saddle 1", "what": "Between the two ends of its descents, Si2–O12 forms.", "unstable_mode_per_cm": "71i", "that_mode_mostly_changes": ["Si2–O12"], "free_energy_at_25_C_kJ_per_mol": {"ωB97M-V": 35.2, "PBE0-D3(BJ)": 40.5, "r²SCAN-D4": 33.6, "LC-ωPBE-D3(BJ)": 44.3, "ωB97M-V in C-PCM": 30.9}, "energy_without_thermal_terms_by_ωB97M-V_kJ_per_mol": -43.2, "centre": "Si2", "centre's_charge": 0.63, "centre's_neighbours": [{"atoms": "Si2–Ge10", "group": "GeH₂(Si), which leaves", "length_ang": 2.433, "bond_order": 0.88, "charge": 0.01}, {"atoms": "Si2–O1", "group": "OH", "length_ang": 1.684, "bond_order": 0.73, "charge": -0.87, "hydrogen_bonds_accepted": 1, "angle_from_the_leaving_atom": 99}, {"atoms": "Si2–Si3", "group": "SiH₂(Si)", "length_ang": 2.351, "bond_order": 0.94, "charge": 0.19, "angle_from_the_leaving_atom": 102}, {"atoms": "Si2–Si11", "group": "SiH₂(Si)", "length_ang": 2.347, "bond_order": 0.95, "charge": 0.2, "angle_from_the_leaving_atom": 102}, {"atoms": "Si2–O12", "group": "O(O)", "length_ang": 2.567, "bond_order": 0.11, "charge": -0.55, "hydrogen_bonds_accepted": 2, "angle_from_the_leaving_atom": 173}]}, {"point": "intermediate 1", "what": "an adduct", "molecules": "GeSi₉H₁₇O₃⁻ + 3 H₂O", "free_energy_at_25_C_kJ_per_mol": {"ωB97M-V": 5.5, "PBE0-D3(BJ)": 12.7, "r²SCAN-D4": 3.0, "LC-ωPBE-D3(BJ)": 31.5, "ωB97M-V in C-PCM": -7.9}, "energy_without_thermal_terms_by_ωB97M-V_kJ_per_mol": -72.6, "centre": "Si2", "centre's_charge": 0.92, "centre's_neighbours": [{"atoms": "Si2–Ge10", "group": "GeH₂(Si), which leaves", "length_ang": 2.888, "bond_order": 0.41, "charge": -0.29}, {"atoms": "Si2–O1", "group": "OH", "length_ang": 1.695, "bond_order": 0.69, "charge": -0.86, "hydrogen_bonds_accepted": 1, "angle_from_the_leaving_atom": 86}, {"atoms": "Si2–Si3", "group": "SiH₂(Si)", "length_ang": 2.353, "bond_order": 0.91, "charge": 0.18, "angle_from_the_leaving_atom": 83}, {"atoms": "Si2–Si11", "group": "SiH₂(Si)", "length_ang": 2.346, "bond_order": 0.92, "charge": 0.17, "angle_from_the_leaving_atom": 84}, {"atoms": "Si2–O12", "group": "O(O)", "length_ang": 1.771, "bond_order": 0.55, "charge": -0.54, "hydrogen_bonds_accepted": 1, "angle_from_the_leaving_atom": 174}]}, {"point": "saddle 2", "what": "Between the two ends of its descents, Ge10–O12 forms, Si2–Ge10 breaks and O12–O13 breaks.", "unstable_mode_per_cm": "387i", "that_mode_mostly_changes": ["O12–O13", "Ge10–O12"], "free_energy_at_25_C_kJ_per_mol": {"ωB97M-V": 29.7, "PBE0-D3(BJ)": 25.1, "r²SCAN-D4": -4.2, "LC-ωPBE-D3(BJ)": 62.5, "ωB97M-V in C-PCM": 18.8}, "energy_without_thermal_terms_by_ωB97M-V_kJ_per_mol": -46.0, "centre": "Si2", "centre's_charge": 0.89, "centre's_neighbours": [{"atoms": "Si2–Ge10", "group": "GeH₂(Si), which leaves", "length_ang": 2.743, "bond_order": 0.47, "charge": -0.11}, {"atoms": "Si2–O1", "group": "OH", "length_ang": 1.717, "bond_order": 0.62, "charge": -0.93, "hydrogen_bonds_accepted": 1, "angle_from_the_leaving_atom": 163}, {"atoms": "Si2–Si3", "group": "SiH₂(Si)", "length_ang": 2.352, "bond_order": 0.93, "charge": 0.17, "angle_from_the_leaving_atom": 89}, {"atoms": "Si2–Si11", "group": "SiH₂(Si)", "length_ang": 2.362, "bond_order": 0.91, "charge": 0.14, "angle_from_the_leaving_atom": 88}, {"atoms": "Si2–O12", "group": "O(O)", "length_ang": 1.739, "bond_order": 0.61, "charge": -0.55, "hydrogen_bonds_accepted": 1, "angle_from_the_leaving_atom": 66}], "other_changing_bonds": [{"atoms": "Ge10–O12", "length_ang": 2.589, "bond_order": 0.14}, {"atoms": "O12–O13", "length_ang": 1.617, "bond_order": 0.84}]}, {"point": "the products' complex", "molecules": "GeSi₉H₁₅O₂⁻ + 4 H₂O", "free_energy_at_25_C_kJ_per_mol": {"ωB97M-V": -420.1, "PBE0-D3(BJ)": -401.2, "r²SCAN-D4": -416.3, "LC-ωPBE-D3(BJ)": -408.4, "ωB97M-V in C-PCM": -423.7}, "energy_without_thermal_terms_by_ωB97M-V_kJ_per_mol": -502.0, "centre": "Si2", "centre's_charge": 1.1, "centre's_neighbours": [{"atoms": "Si2–Ge10", "group": "GeH₂(O)(Si), which leaves", "length_ang": 3.248, "bond_order": 0, "charge": 0.66}, {"atoms": "Si2–O1", "group": "O", "length_ang": 1.602, "bond_order": 0.97, "charge": -1.06, "hydrogen_bonds_accepted": 2}, {"atoms": "Si2–Si3", "group": "SiH₂(Si)", "length_ang": 2.378, "bond_order": 0.88, "charge": 0.11}, {"atoms": "Si2–Si11", "group": "SiH₂(Si)", "length_ang": 2.36, "bond_order": 0.88, "charge": 0.13}, {"atoms": "Si2–O13", "group": "O(Ge)", "length_ang": 1.668, "bond_order": 0.69, "charge": -0.96, "hydrogen_bonds_accepted": 1}]}], "barrier": {"at_25_C_kJ_per_mol": {"ωB97M-V": 40.3, "PBE0-D3(BJ)": 49.9, "r²SCAN-D4": 46.2, "LC-ωPBE-D3(BJ)": 64.6, "ωB97M-V in C-PCM": 41.0}, "range_over_the_methods_kJ_per_mol": 24.3, "that_range_as_percent_of_ωB97M-V's_barrier": 60, "by_ωB97M-V_it_runs": "from the reactants' complex to saddle 1", "its_parts_by_ωB97M-V_kJ_per_mol": {"energy_in_a_vacuum": 23.4, "the_continuum": 9.7, "zero_point_energy": -0.1, "thermal_enthalpy": -3.0, "minus_T_times_entropy": 10.2}, "the_same_rise_by_the_structures'_B3LYP-D4_kJ_per_mol": 52.9}, "rates": [{"celsius": 25, "barrier_by_ωB97M-V_kJ_per_mol": 40.3, "log10_of_the_rate_per_second_with_1_mol_per_L_of_etchant": {"ωB97M-V": 5.7, "PBE0-D3(BJ)": 4.0, "r²SCAN-D4": 4.7, "LC-ωPBE-D3(BJ)": 1.5, "ωB97M-V in C-PCM": 5.6}, "log10_of_the_dilute_rate_constant_from_the_separate_reactants_by_ωB97M-V_L_per_mol_s": 6.6}, {"celsius": 80, "barrier_by_ωB97M-V_kJ_per_mol": 47.6, "log10_of_the_rate_per_second_with_1_mol_per_L_of_etchant": {"ωB97M-V": 5.8, "PBE0-D3(BJ)": 5.0, "r²SCAN-D4": 5.8, "LC-ωPBE-D3(BJ)": 1.8, "ωB97M-V in C-PCM": 6.5}}], "net_reaction": {"about": "That bond's reaction with the neutral reagent, between separate molecules in the continuum with no explicit water, each at 1 mol/L but for water, which is pure. The path's own products may differ from these, as by taking up water. Against eight measured equilibria, ωB97M-V's net reactions are 28 kJ/mol (109%) too favourable for the four in which HF replaces a borate's OH, and 6 (47%) off on average for the rest.", "smiles": "OO + O[Si]12[SiH2][SiH]3[SiH2][SiH]([SiH2][SiH]([SiH2]3)[GeH2]1)[SiH2]2 >> O + O[Si]12[O][GeH2][SiH]3[SiH2][SiH]([SiH2][SiH]([SiH2]3)[SiH2]1)[SiH2]2", "free_energy_at_25_C_kJ_per_mol": {"ωB97M-V": -426.1, "PBE0-D3(BJ)": -403.5, "r²SCAN-D4": -416.4, "LC-ωPBE-D3(BJ)": -418.4, "ωB97M-V in C-PCM": -424.8}, "energy_without_thermal_terms_by_ωB97M-V_kJ_per_mol": -442.0}, "other_saddles_or_held_points": {"about": "These are the structures' own B3LYP-D4 energies, with no thermal terms, above the reactants' complex. None is on the paths above.", "list": [{"between": ["intermediate 1", "an intermediate with the bond broken and a new group on the centre"], "is_a_saddle": false, "energy_kJ_per_mol": 37.8, "changing_bonds_ang": ["Si–Ge 3.91"]}]}, "starts_in_the_search": 8955, "series": ["M(OH)–M′ in a ten-atom cage, as on a (111) face, in which what changes is the elements", "Si(OH)–Ge at a corner of a ten-atom cage cut from silicon and capped with H, as on a (111) face, with Si elsewhere with each etchant"], "structures_ang": {"the separate cluster": ["O -2.945 -1.892 1.691", "Si -1.679 -1.040 0.986", "Si 0.013 -0.554 2.547", "Si 1.805 0.537 1.488", "Si 1.036 2.537 0.530", "Si -0.632 2.065 -1.052", "Si 0.269 0.694 -2.731", "Si 1.049 -1.311 -1.795", "Si 2.697 -0.834 -0.195", "Ge -0.775 -2.444 -0.728", "Si -2.419 0.970 0.010", "H -3.428 -1.461 2.414", "H -0.528 0.317 3.629", "H 0.493 -1.815 3.180", "H 2.862 0.840 2.497", "H 2.168 3.249 -0.127", "H 0.489 3.428 1.592", "H -1.123 3.337 -1.657", "H -0.771 0.402 -3.758", "H 1.389 1.408 -3.406", "H 1.617 -2.182 -2.864", "H 3.847 -0.141 -0.842", "H 3.204 -2.101 0.401", "H -1.867 -2.778 -1.770", "H -0.280 -3.775 -0.117", "H -3.495 0.682 -0.981", "H -2.996 1.862 1.056"], "the reactants' complex": ["O 1.740 -1.662 0.040", "Si 0.444 -0.710 -0.180", "Si -1.568 -1.944 -0.104", "Si -3.469 -0.591 -0.384", "Si -3.343 0.488 -2.462", "Si -1.398 1.798 -2.547", "Si -1.507 3.416 -0.850", "Si -1.647 2.369 1.244", "Si -3.575 1.037 1.303", "Ge 0.273 0.964 1.546", "Si 0.489 0.430 -2.247", "O 4.061 0.506 -0.339", "O 4.053 -0.869 -0.783", "O 1.493 -4.301 -0.203", "O 2.616 -1.808 2.535", "O 4.469 0.156 2.305", "H 4.269 0.419 0.633", "H -1.679 -2.661 1.200", "H -1.581 -2.989 -1.170", "H -4.703 -1.430 -0.336", "H -4.544 1.347 -2.667", "H -3.321 -0.522 -3.558", "H -1.322 2.483 -3.872", "H -0.297 4.285 -0.903", "H -2.695 4.289 -1.070", "H -1.722 3.405 2.317", "H -3.694 0.377 2.634", "H -4.792 1.876 1.109", "H 0.171 0.292 2.941", "H 1.538 1.858 1.588", "H 0.541 -0.550 -3.372", "H 1.709 1.279 -2.360", "H 3.130 -1.191 -0.490", "H 0.996 -4.453 -1.019", "H 1.577 -3.307 -0.140", "H 2.252 -1.779 1.599", "H 1.886 -1.499 3.094", "H 3.814 -0.576 2.462", "H 5.335 -0.231 2.507"], "saddle 1": ["O -0.458 2.626 1.103", "Si -0.280 1.017 0.637", "Si -0.850 0.350 -1.543", "Si -0.832 -1.995 -1.726", "Si 1.257 -2.811 -1.038", "Si 1.598 -2.329 1.231", "Si -0.139 -3.262 2.503", "Si -2.184 -2.343 1.819", "Si -2.520 -2.960 -0.415", "Ge -2.085 0.052 1.952", "Si 1.608 -0.007 1.583", "O 1.434 2.267 -0.808", "O 2.009 3.279 0.081", "O -2.038 4.093 -0.762", "O 3.358 0.929 -2.015", "O 0.164 3.869 -2.456", "H 0.351 3.141 0.886", "H -2.230 0.826 -1.852", "H 0.045 0.875 -2.607", "H -1.045 -2.363 -3.158", "H 2.335 -2.175 -1.849", "H 1.337 -4.282 -1.262", "H 2.904 -2.903 1.673", "H 0.102 -2.978 3.946", "H -0.156 -4.743 2.334", "H -3.286 -2.887 2.668", "H -3.850 -2.486 -0.891", "H -2.491 -4.443 -0.563", "H -3.472 0.591 1.507", "H -1.951 0.429 3.452", "H 2.896 0.573 1.108", "H 1.559 0.216 3.059", "H 2.698 2.788 0.564", "H -1.312 4.083 -1.430", "H -1.638 3.608 -0.012", "H 2.627 1.431 -1.538", "H 3.169 -0.005 -1.845", "H 0.677 3.246 -1.844", "H 0.688 4.682 -2.489"], "intermediate 1": ["O 0.026 1.747 -1.906", "Si 0.033 0.891 -0.443", "Si -1.505 -0.872 -0.200", "Si -0.785 -2.591 1.237", "Si 0.432 -1.674 3.017", "Si 2.431 -0.746 2.219", "Si 3.657 -2.392 1.083", "Si 2.398 -3.094 -0.760", "Si 0.528 -4.187 0.125", "Ge 1.585 -1.094 -1.855", "Si 1.962 1.126 0.871", "O -1.068 2.009 0.377", "O -0.567 3.375 0.520", "O -3.766 2.400 0.327", "O -1.226 4.192 -1.976", "O -3.948 3.688 -2.070", "H 0.618 1.421 -2.599", "H -1.790 -1.446 -1.546", "H -2.827 -0.420 0.335", "H -2.010 -3.249 1.786", "H -0.380 -0.629 3.705", "H 0.731 -2.733 4.024", "H 3.225 -0.260 3.389", "H 4.958 -1.804 0.648", "H 3.981 -3.504 2.025", "H 3.202 -4.070 -1.562", "H -0.292 -4.806 -0.957", "H 0.884 -5.280 1.077", "H 0.897 -1.717 -3.138", "H 2.919 -0.556 -2.518", "H 3.138 1.391 -0.006", "H 1.883 2.285 1.813", "H -0.849 3.790 -0.341", "H -4.197 1.533 0.353", "H -2.797 2.198 0.354", "H -2.198 4.051 -2.073", "H -0.818 3.323 -2.190", "H -3.975 3.222 -1.196", "H -4.489 4.483 -1.951"], "saddle 2": ["O 2.065 -1.463 1.449", "Si 0.629 -0.591 1.094", "Si -0.878 -2.393 1.205", "Si -2.278 -2.680 -0.662", "Si -1.068 -2.345 -2.640", "Si -0.329 -0.124 -2.747", "Si -2.166 1.324 -2.613", "Si -3.177 1.001 -0.528", "Si -4.064 -1.165 -0.561", "Ge -1.490 1.147 1.212", "Si 1.186 0.335 -1.006", "O 0.633 0.424 2.506", "O 1.805 0.100 3.572", "O 1.741 2.921 2.156", "O 4.481 -0.348 0.825", "O 4.016 2.345 0.755", "H 2.930 -1.072 1.163", "H -1.758 -2.220 2.399", "H -0.164 -3.691 1.409", "H -2.807 -4.078 -0.644", "H 0.098 -3.273 -2.687", "H -1.925 -2.654 -3.821", "H 0.379 0.087 -4.046", "H -1.688 2.730 -2.760", "H -3.114 1.063 -3.734", "H -4.291 1.986 -0.358", "H -4.977 -1.370 -1.722", "H -4.856 -1.433 0.674", "H -2.348 1.044 2.521", "H -1.105 2.668 1.182", "H 2.523 -0.126 -1.490", "H 1.283 1.821 -0.897", "H 2.206 -0.663 3.096", "H 1.109 3.433 1.629", "H 1.295 2.051 2.285", "H 4.319 0.629 0.781", "H 4.760 -0.594 -0.070", "H 3.178 2.570 1.235", "H 3.850 2.602 -0.165"], "the products' complex": ["O 0.840 -0.446 2.667", "Si 0.192 -0.526 1.205", "Si 1.164 -2.337 0.009", "Si 0.216 -2.835 -2.086", "Si -2.125 -2.904 -1.937", "Si -2.921 -0.903 -1.007", "Si -2.229 0.927 -2.315", "Si 0.028 0.889 -2.977", "Si 0.720 -1.224 -3.713", "Ge 1.346 1.485 -1.070", "Si -2.155 -0.773 1.209", "O -0.246 3.040 2.057", "O 0.364 0.900 0.357", "O 3.227 0.682 2.695", "O -0.270 1.335 4.252", "O 2.555 3.375 2.360", "H -0.109 2.339 1.382", "H 0.977 -3.562 0.844", "H 2.637 -2.169 -0.166", "H 0.715 -4.158 -2.568", "H -2.700 -3.120 -3.296", "H -2.556 -4.046 -1.082", "H -4.414 -0.915 -1.051", "H -3.059 0.948 -3.554", "H -2.490 2.201 -1.588", "H 0.250 1.910 -4.041", "H 0.028 -1.573 -4.986", "H 2.184 -1.180 -3.989", "H 1.485 2.998 -0.826", "H 2.716 0.783 -0.964", "H -2.621 -2.001 1.919", "H -2.810 0.391 1.877", "H -0.357 2.529 2.892", "H 2.329 0.224 2.679", "H 3.691 0.344 1.915", "H 0.140 0.611 3.679", "H -1.141 0.993 4.505", "H 2.817 2.431 2.464", "H 1.580 3.339 2.250"]}, "run_times": ["search by a learned potential (OrbMol-v2) plus a model of solvation (39 atoms): 964 s on 32 vCPUs (AMD EPYC).", "convergence of saddles, with the descents to their ends, by B3LYP-D4 in C-PCM water, in PySCF, 4 runs (39 atoms): 2,283 to 5,887 s each on 32 vCPUs (AMD EPYC, Intel Xeon).", "relaxation of the lowest candidates by B3LYP-D4 in C-PCM water, in PySCF, 3 runs (39 atoms): 1,476 to 2,398 s each on 32 vCPUs (AMD EPYC, Intel Xeon).", "vibrations by B3LYP-D4 in C-PCM water, in PySCF, 14 runs (27 to 39 atoms): 943 to 3,133 s each on 32 vCPUs (AMD EPYC, Intel Xeon).", "def2-TZVPD single points in PySCF, in four functionals in SMD water, and in ωB97M-V also in C-PCM and a vacuum, 6 runs (39 atoms): 1,204 to 1,650 s each on 16 vCPUs (AMD EPYC, Intel Xeon).", "search by a learned potential (OrbMol-v2) plus a model of solvation, 3 runs (12 to 28 atoms): 45 to 329 s each on 16 vCPUs (AMD EPYC).", "relaxation of the lowest candidates by B3LYP-D4 in C-PCM water, in PySCF, 2 runs (27 to 28 atoms): 77 to 460 s each on 16 vCPUs (AMD EPYC).", "relaxation of the lowest candidates by B3LYP-D4 in C-PCM water, in PySCF, 3 runs (3 to 12 atoms): 17 to 139 s each on 4 vCPUs (AMD EPYC).", "vibrations by B3LYP-D4 in C-PCM water, in PySCF, 3 runs (3 to 12 atoms): 7 to 170 s each on 4 vCPUs (AMD EPYC).", "search by a learned potential (OrbMol-v2) plus a model of solvation, 2 runs (3 to 4 atoms): 10 to 60 s each on 4 vCPUs (AMD EPYC).", "def2-TZVPD single points in PySCF, in four functionals in SMD water, and in ωB97M-V also in C-PCM and a vacuum, 2 runs (27 to 28 atoms): 678 to 724 s each on 8 vCPUs (AMD EPYC).", "def2-TZVPD single points in PySCF, in four functionals in SMD water, and in ωB97M-V also in C-PCM and a vacuum, 3 runs (3 to 12 atoms): 18 to 158 s each on 4 vCPUs (AMD EPYC, Intel Xeon)."]}